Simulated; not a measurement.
{"formula": "Al5O6(BO3)", "space_group": "Cmc2_1", "property": "vacancy", "of": {"defect": "Al vacancy", "site": ["Al", "4a", 0, 0.0563, 0.0001], "charge": 0}, "method": {"name": "r²SCAN supercell, relaxed in a fixed cell", "program": "dft", "known_error": "In 25 pure metals the vacancy's energy was 0.3 eV from the measured one on average and up to 1.1 eV off, and five vacancies other than O's in compounds with a gap were 0.2 to 1.1 eV too low; no alloy or metallic compound was checked, and of magnetic compounds only two oxides, whose O vacancies were 0.3 and 0.9 eV too high."}, "notes": ["It is in a supercell of 120 atoms that repeats every 11.1 Å.", "In the compound the chemical potential of Al is at most its element's, and wherever it is lower, the vacancy costs less by as much.", "Only the neutral defect was calculated, though in a crystal with a gap a charged one may cost less.", "An element's sites are numbered in the order in which the structure lists them.", "The remaining notes are on the crystal's structure and ground state.", "The gap in r²SCAN is typically 20 to 30% too narrow, by our tests."], "caution": "Some of these results are doubtful; see the notes after them.", "values": {"formation_energy_with_its_atom_put_in_its_element_eV": 13.13, "the_same_with_no_atom_moved_eV": 14.57, "element_as": "fcc Al (space group Fm-3m)", "change_of_net_moment_muB": 1.0}, "structure": {"cell": {"a": 5.678, "b": 14.997, "c": 7.698}, "sites": [["Al", "4a", 0, 0.0563, 0.0001], ["Al", "4a", 0, 0.2031, 0.3508], ["Al", "4a", 0, 0.2444, 0], ["Al", "8b", 0.248, 0.116, 0.6844], ["B", "4a", 0, 0.4847, 0.4623], ["O", "4a", 0, 0.0456, 0.6115], ["O", "4a", 0, 0.1478, 0.1473], ["O", "4a", 0, 0.1695, 0.8161], ["O", "4a", 0, 0.3088, 0.2489], ["O", "4a", 0, 0.4536, 0.0911], ["O", "8b", 0.2104, 0.4523, 0.398], ["O", "8b", 0.2428, 0.1903, 0.4843]], "relaxed_in": "r²SCAN", "starting_structure": "a calculated one from the Materials Project"}, "ground_state": {"method": "r²SCAN", "program": "dft", "energy_above_hull_meV_per_atom": 0, "magnetic_order": "none"}, "notes_on_the_results": {"notes": ["Those differ slightly, which adds to the error of any difference between the runs, and can by itself fail a check.", "Of the sites that DFT relaxed, the cheapest is Al1.", "Relaxing moves the nearest atoms: 4 O by between 0.52 Å inwards and 0.13 Å outwards. That counts only the distance from the site, and the whole move is up to 1.68 Å. The distances that shorten by 0.4 Å or more, to under 3.6 Å, are 1 O–O from 2.91 to 1.34 Å, 1 Al–O from 4.16 to 2.75 Å, 1 Al–O from 4.43 to 3.02 Å, 1 O–O from 3.95 to 3.32 Å, 1 O–O from 4.08 to 3.46 Å and 2 O–O from 4.76 to 3.49 Å.", "The crystal's gap in r²SCAN is 5.63 eV, and the vacancy leaves 8.0 electrons in it, about 0.6 eV above the valence band (from 0.3 to 1.0 eV in this cell), and 1.0 empty states in it, about 2.4 eV above the valence band. Further filled levels lie up to about 0.2 eV above the valence band.", "Many real oxides, nitrides and halides trap a hole on one or two anions beside a cation's vacancy, and a functional without exact exchange tends to spread it. So such a vacancy's empty levels may lie much deeper in the gap, and nothing here shows that it is a shallow acceptor.", "A learned potential (PET-OMat) gave DFT its first guesses. It also pushed the atoms around this vacancy to look for other minima, and the lowest that it reached in that way led DFT to a higher form. 23 further starting structures for DFT, on three of the sites, had a new bond between two of the vacancy's anions, or one anion moved into the empty site. One of the first kind gave the lowest form. Such a starting structure might lower another site too. Also relaxed: Al3 from its first guess, 0.02 eV higher (its largest move is O's 0.43 Å and its highest filled level lies about 0.4 eV above the valence band); Al1 from a pushed guess, 0.11 eV higher (its largest move is O's 1.12 Å, its shortest new contact is O–O at 1.37 Å and its highest filled level lies about 0.8 eV above the valence band); Al3 from a starting structure with bonded anions, 0.34 eV higher (its largest move is O's 0.94 Å, its shortest new contact is O–O at 1.32 Å and its highest filled level lies about 1.5 eV above the valence band); Al3 from a starting structure with an anion in the empty site, 0.39 eV higher; Al1 from its first guess, 0.43 eV higher; Al2 from its first guess, 0.53 eV higher; Al2 from a starting structure with bonded anions, 0.82 eV higher; Al2 from a starting structure with an anion in the empty site, 0.93 eV higher; Al2 from a starting structure with bonded anions, 0.98 eV higher; Al2 from a starting structure with an anion in the empty site, 1.02 eV higher; Al2 from a starting structure with bonded anions, 1.07 eV higher; Al4, 1.15 eV higher; and 6 more."]}, "run_times": {"this_property": ["The learned potential PET-OMat, relaxations of a supercell with a vacancy (119 atoms, 4 defect positions): 3.1 min on 16 vCPUs (Intel Xeon).", "r²SCAN relaxation in a fixed cell, 65 runs (9 k-points): from 48 s (120 atoms, 6 steps) to 3.8 min (119 atoms, spin-polarised, 15 steps) on 16 vCPUs (AMD EPYC), summing to 1.8 h.", "r²SCAN single point, 71 runs (119 atoms, spin-polarised): from 47 s to 4.5 min (both of those: 9 k-points) on 16 vCPUs (AMD EPYC), summing to 80 min.", "r²SCAN single point, 2 runs (30 atoms): 21 s (36 k-points) and 25 s (48 k-points) on 4 vCPUs (AMD EPYC).", "r²SCAN single point, 5 runs (119 atoms, 9 k-points, spin-polarised): 2.6 to 4.3 min each on 16 vCPUs (AMD EPYC), summing to 18 min.", "r²SCAN relaxation in a fixed cell, 2 runs (119 atoms, 9 k-points, spin-polarised, 10 steps): 19 to 21 min each on 16 vCPUs (AMD EPYC).", "Together these used 67 vCPU-hours.", "Its runs, timed or not, include those on the perfect crystal, but not any shared ones behind its element's energy."]}}